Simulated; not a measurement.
{"material": "amorphous SiO₂/largely crystalline HfO₂ with an oxide layer of 50% Dy and 50% Ga", "family": "dipole layers between amorphous silica and largely crystalline hafnia", "design": {"dopant": "Ga", "codopant": "Dy", "share": 50}, "added_cations_1e14_per_cm2": {"Dy": 3.63, "Ga": 3.63}, "method": "Learned potentials made this structure. NEP89 quenched the two films, and PET-MAD relaxed them, and then, with every mass set to 25 u, melted the middle of the stack at 5000 K, held it at 3200 K for 4.5 ps, cooled it to 1400 K in 9 ps and then to 100 K, and relaxed it. r²SCAN in our DFT code at 500 eV (PAW, Γ point, dipole correction) then relaxed it for up to 12 steps, towards 0.12 eV/Å. Atoms tagged 0 stayed where the potentials put them, and those tagged 2 moved as one body. The undoped stacks' and crystalline oxides' values were calculated beforehand in our DFT code, with the same PAW files. A threshold shift is the vacuum step of a blank, which is the same stack with a layer of HfO₂, less this stack's. The learned potential is poor for open 4f shells, so it melted Y in place of Dy, and only the DFT relaxation tells the two apart. There Dy is trivalent, with its 4f electrons held in the core, so their levels are left out of the gap.", "check_against_measurements": "This method missed its check: for six elements, differences between mean shifts were 0.32 V off, where 0.25 was allowed and predicting no change gives 0.44. That supports a large change's direction, and not its size. The other quantities are unchecked. Measured with Dy alone, in other stacks: about −0.25 V from a 1 nm cap, of which an unknown share reached the interface (Van Elshocht et al., Journal of Vacuum Science and Technology B 27, 209, 2009). No measured shift was compared for Ga.", "limits": "There is no silicon channel, gate metal or fixed charge, and the layer was put at the interface by hand. The potentials have no explicit long-range electrostatics. PET-MAD's energies favour large dipoles more than r²SCAN's do, so it probably exaggerates differences between layers. The slab's free faces can set its gap. The melt's height is fixed by an assumed volume for each oxide, which the added thickness mostly repeats.", "note": "This is one small glass. Its step scatters from glass to glass by 0.6 to 1.2 V, depending on the layer, so only the mean of many is a prediction. A state's shares are as our DFT code divides it among the atoms, and another division would give other shares.", "caution": "Some of these results are doubtful; see the notes after them.", "zero_of_the_shifts": "The blank only adds HfO₂ to HfO₂, which should shift nothing, yet its vacuum step lies 0.26 ± 0.05 V from that of the stack with no layer, for an unknown cause. So the zero of these shifts is unsure by about that much, and those from the blank were mostly more negative than the measured ones. This layer's mean shift is negative from the blank and positive from the stack with no layer, so the calculation doesn't show which way it moves a threshold.", "threshold_shift_of_all_cells_V": {"mean": -0.204, "standard_error": 0.069, "cells": 127, "mean_from_the_stack_with_no_layer": 0.061}, "r2SCAN": {"vacuum_step_hafnia_less_silica_eV": -1.787, "slab_gap_eV": 3.937, "highest_filled_state_shares": {"O": 0.95, "Si": 0.01, "Hf": 0.03, "Dy": 0.01, "Ga": 0.01}, "lowest_empty_state_shares": {"O": 0.4, "Si": 0.0, "Hf": 0.59, "Dy": 0.01, "Ga": 0.0}, "threshold_shift_V": 1.053, "largest_force_left_eV_per_angstrom": 0.078, "dopants": {"Dy": {"effective_coordination_number": 5.62, "oxygen_bond_angstrom": 2.283, "share_of_its_oxygens_on_Si": 0.21, "share_of_its_oxygens_on_Hf": 0.75}, "Ga": {"effective_coordination_number": 4.05, "oxygen_bond_angstrom": 1.873, "share_of_its_oxygens_on_Si": 0.53, "share_of_its_oxygens_on_Hf": 0.4}}, "Si_O_Si_bridges": 43, "oxygens_on_one_Si": 10, "O_O_bonds": 0}, "structure_from_the_learned_potentials": {"cell_angstrom": [10.5, 10.5, 29.0], "elements": "O O Si O O O O O O O Si O O O Si Si O O Si Si O O Si Si O O Si O Si Si O Si Si Si Si Si O Si Si O Si O Si O O O O O Si O O O O O O Si O O O O O O O Si O O Si O O O O O O Hf Hf Hf O O O Hf O O O O O Hf O O O Hf Hf Hf O O O Hf O O O O O Hf O O O O O O O Hf O O O O Hf O Hf O O Hf Hf O O O Hf O O O O O Hf O Hf Hf Hf Hf O Hf O O O Hf O Hf O O O O O Dy Dy Ga Dy Ga O O O O Ga Ga O Dy O O", "tags": "10100010110100101111011010000011100011111111101011110000100000100001011122112221211122111112122221211212212122121111121221112222222111121112222111111111111111111111", "positions_angstrom": [[8.822, 9.061, 10.098], [10.096, 2.97, 6.173], [9.906, 10.247, 10.525], [10.276, 7.886, 8.296], [8.275, 9.634, 7.653], [0.673, 5.413, 7.415], [7.382, 3.01, 10.022], [6.567, 9.819, 5.508], [1.101, 6.364, 9.864], [9.303, 1.199, 10.03], [7.968, 6.648, 6.522], [3.802, 6.072, 14.792], [10.433, 0.871, 7.718], [6.603, 4.826, 8.514], [6.593, 8.462, 12.991], [10.237, 1.318, 6.163], [3.924, 3.93, 13.236], [1.868, 7.668, 16.52], [7.05, 0.748, 13.738], [1.724, 6.099, 11.332], [8.426, 7.992, 5.666], [4.402, 0.352, 10.475], [4.738, 4.837, 14.38], [3.906, 7.888, 8.072], [3.169, 6.849, 11.52], [9.047, 0.356, 5.538], [1.273, 0.52, 8.548], [5.052, 3.951, 6.692], [8.095, 9.594, 6.04], [8.754, 8.41, 8.605], [5.004, 4.358, 10.718], [3.929, 8.227, 11.221], [3.608, 1.618, 9.892], [2.573, 0.771, 6.009], [4.541, 2.48, 7.143], [5.128, 10.182, 6.173], [3.054, 9.345, 12.07], [9.088, 3.185, 12.959], [7.359, 5.661, 12.69], [6.026, 8.425, 14.505], [6.509, 4.387, 10.072], [5.425, 8.236, 11.888], [3.712, 3.957, 11.634], [3.54, 2.374, 11.344], [2.287, 4.564, 11.248], [2.347, 10.496, 7.444], [5.393, 1.006, 13.601], [4.578, 6.407, 7.923], [9.011, 2.8, 9.933], [9.538, 3.331, 11.39], [7.261, 5.406, 11.098], [7.871, 2.077, 13.218], [7.896, 7.128, 8.091], [5.435, 1.147, 6.855], [3.135, 2.264, 6.347], [9.962, 4.317, 7.135], [7.748, 7.251, 12.881], [4.354, 2.448, 8.75], [2.32, 7.533, 7.833], [6.473, 6.124, 6.165], [8.878, 5.3, 6.412], [1.109, 0.936, 5.328], [4.063, 8.372, 9.61], [0.96, 6.769, 8.308], [9.624, 3.639, 8.582], [4.681, 8.892, 7.058], [5.628, 5.337, 7.316], [2.052, 1.636, 9.407], [3.78, 10.468, 5.249], [0.708, 6.448, 12.507], [10.392, 10.219, 12.048], [0.764, 9.959, 9.644], [5.725, 5.708, 21.74], [6.98, 2.206, 23.322], [0.174, 3.072, 15.851], [6.09, 2.215, 19.496], [8.448, 5.71, 21.927], [5.726, 2.207, 21.74], [5.688, 0.458, 23.696], [1.134, 9.652, 16.313], [5.686, 7.463, 23.696], [4.671, 2.098, 17.891], [10.493, 0.833, 16.15], [7.154, 7.538, 19.665], [0.433, 3.959, 23.688], [9.564, 7.459, 22.215], [1.996, 9.608, 18.457], [1.684, 7.352, 19.724], [9.749, 4.011, 20.103], [3.567, 0.409, 18.249], [8.466, 4.062, 18.099], [6.982, 9.205, 23.322], [4.619, 0.455, 20.085], [3.2, 2.21, 21.936], [5.729, 9.204, 21.738], [9.563, 3.959, 22.214], [0.434, 0.458, 23.689], [2.22, 3.07, 16.444], [8.45, 9.208, 21.928], [4.574, 4.058, 19.81], [7.485, 0.284, 15.285], [4.312, 7.462, 22.226], [7.341, 2.383, 17.898], [8.13, 7.457, 23.745], [2.875, 3.959, 23.748], [7.182, 0.451, 19.568], [5.687, 3.961, 23.697], [8.62, 7.613, 15.9], [8.127, 3.959, 23.74], [1.725, 9.208, 23.322], [4.626, 7.273, 20.037], [0.433, 7.459, 23.689], [9.823, 5.797, 18.054], [7.304, 9.144, 17.591], [6.054, 5.722, 19.676], [2.308, 1.805, 19.008], [0.536, 2.362, 19.654], [0.476, 5.703, 21.732], [9.677, 7.505, 20.037], [1.726, 5.706, 23.32], [6.982, 5.709, 23.321], [0.8, 5.18, 15.4], [4.727, 9.244, 18.097], [7.113, 3.978, 19.859], [9.563, 0.46, 22.216], [3.198, 9.211, 21.936], [2.874, 0.459, 23.751], [3.199, 5.71, 21.934], [0.473, 2.207, 21.734], [8.129, 0.457, 23.743], [4.314, 0.46, 22.227], [10.146, 0.48, 19.992], [8.508, 7.408, 18.029], [0.458, 9.086, 19.625], [6.098, 9.277, 19.563], [4.315, 3.961, 22.225], [1.704, 4.184, 19.385], [3.244, 3.636, 18.181], [10.029, 2.548, 17.976], [0.475, 9.204, 21.734], [8.446, 2.208, 21.928], [1.727, 2.208, 23.32], [2.872, 7.459, 23.749], [0.493, 5.748, 19.662], [9.997, 9.08, 17.827], [4.953, 3.727, 15.511], [8.594, 4.773, 13.313], [8.938, 3.915, 16.179], [7.318, 9.922, 12.791], [10.16, 6.739, 14.34], [3.259, 7.612, 18.295], [4.039, 0.532, 12.319], [3.693, 1.983, 15.091], [1.417, 9.961, 13.009], [2.903, 0.215, 16.296], [0.808, 8.956, 14.434], [3.295, 5.536, 17.538], [2.577, 0.878, 13.469], [2.38, 5.967, 15.903], [7.263, 8.898, 15.728], [7.177, 5.742, 17.931], [8.611, 0.64, 17.5], [10.318, 2.83, 13.914], [6.037, 5.365, 13.543]]}, "structure_after_r2SCAN": {"cell_angstrom": [10.5, 10.5, 29.0], "elements": "O O Si O O O O O O O Si O O O Si Si O O Si Si O O Si Si O O Si O Si Si O Si Si Si Si Si O Si Si O Si O Si O O O O O Si O O O O O O Si O O O O O O O Si O O Si O O O O O O Hf Hf Hf O O O Hf O O O O O Hf O O O Hf Hf Hf O O O Hf O O O O O Hf O O O O O O O Hf O O O O Hf O Hf O O Hf Hf O O O Hf O O O O O Hf O Hf Hf Hf Hf O Hf O O O Hf O Hf O O O O O Dy Dy Ga Dy Ga O O O O Ga Ga O Dy O O", "tags": "10100010110100101111011010000011100011111111101011110000100000100001011122112221211122111112122221211212212122121111121221112222222111121112222111111111111111111111", "positions_angstrom": [[8.811, 9.07, 10.097], [10.096, 2.97, 6.173], [9.874, 10.283, 10.494], [10.276, 7.886, 8.296], [8.275, 9.634, 7.653], [0.673, 5.413, 7.415], [7.396, 3.072, 10.089], [6.567, 9.819, 5.508], [1.16, 6.33, 9.84], [9.251, 1.222, 10.004], [7.968, 6.648, 6.522], [3.934, 6.377, 14.435], [10.433, 0.871, 7.718], [6.603, 4.826, 8.514], [6.705, 8.653, 12.873], [10.237, 1.318, 6.163], [4.138, 4.02, 13.212], [2.134, 8.046, 16.299], [7.186, 0.963, 13.551], [1.803, 6.214, 11.311], [8.426, 7.992, 5.666], [4.433, 0.422, 10.473], [4.872, 5.097, 14.278], [3.906, 7.888, 8.072], [3.283, 6.909, 11.424], [9.047, 0.356, 5.538], [1.273, 0.52, 8.548], [5.052, 3.951, 6.692], [8.095, 9.594, 6.04], [8.754, 8.41, 8.605], [5.026, 4.462, 10.69], [3.997, 8.318, 11.176], [3.6, 1.667, 9.904], [2.573, 0.771, 6.009], [4.541, 2.48, 7.143], [5.128, 10.182, 6.173], [3.109, 9.398, 12.054], [9.23, 3.383, 12.82], [7.492, 5.84, 12.574], [6.171, 8.671, 14.398], [6.538, 4.455, 10.074], [5.506, 8.388, 11.817], [3.767, 4.047, 11.628], [3.562, 2.479, 11.318], [2.309, 4.662, 11.421], [2.347, 10.496, 7.444], [5.526, 1.203, 13.458], [4.578, 6.407, 7.923], [9.012, 2.828, 9.905], [9.667, 3.432, 11.26], [7.299, 5.55, 11.002], [7.987, 2.305, 13.066], [7.896, 7.128, 8.091], [5.435, 1.147, 6.855], [3.135, 2.264, 6.347], [9.962, 4.317, 7.135], [7.848, 7.437, 12.752], [4.354, 2.448, 8.75], [2.32, 7.533, 7.833], [6.473, 6.124, 6.165], [8.878, 5.3, 6.412], [1.109, 0.936, 5.328], [4.102, 8.461, 9.568], [0.96, 6.769, 8.308], [9.624, 3.639, 8.582], [4.681, 8.892, 7.058], [5.628, 5.337, 7.316], [2.045, 1.63, 9.428], [3.78, 10.468, 5.249], [0.798, 6.743, 12.417], [10.387, 10.325, 12.008], [0.742, 9.963, 9.634], [6.014, 6.112, 21.426], [7.269, 2.61, 23.007], [0.407, 3.44, 15.624], [6.358, 2.598, 19.191], [8.737, 6.114, 21.612], [6.015, 2.61, 21.425], [5.977, 0.861, 23.382], [1.358, 10.002, 16.079], [5.975, 7.866, 23.381], [4.966, 2.43, 17.58], [10.728, 1.177, 15.949], [7.416, 7.902, 19.42], [0.722, 4.362, 23.373], [9.853, 7.862, 21.9], [2.274, 9.993, 18.218], [1.953, 7.74, 19.43], [10.046, 4.412, 19.801], [3.834, 0.786, 17.985], [8.722, 4.455, 17.808], [7.271, 9.608, 23.007], [4.905, 0.839, 19.794], [3.489, 2.613, 21.621], [6.017, 9.607, 21.424], [9.852, 4.362, 21.899], [0.723, 0.861, 23.374], [2.429, 3.363, 16.175], [8.739, 9.611, 21.613], [4.843, 4.434, 19.477], [7.666, 0.557, 15.085], [4.601, 7.865, 21.911], [7.626, 2.758, 17.61], [8.418, 7.86, 23.43], [3.164, 4.362, 23.433], [7.46, 0.852, 19.316], [5.976, 4.364, 23.382], [8.77, 7.945, 15.705], [8.416, 4.362, 23.426], [2.014, 9.611, 23.007], [4.902, 7.686, 19.754], [0.722, 7.862, 23.374], [10.084, 6.19, 17.764], [7.584, 9.535, 17.411], [6.3, 6.098, 19.37], [2.619, 2.219, 18.733], [0.844, 2.776, 19.33], [0.765, 6.106, 21.417], [9.947, 7.893, 19.741], [2.015, 6.11, 23.006], [7.27, 6.112, 23.007], [1.047, 5.51, 15.206], [5.018, 9.635, 17.799], [7.382, 4.374, 19.564], [9.852, 0.863, 21.901], [3.487, 9.614, 21.621], [3.163, 0.862, 23.436], [3.487, 6.114, 21.62], [0.762, 2.61, 21.419], [8.418, 0.86, 23.428], [4.603, 0.863, 21.912], [10.416, 0.887, 19.637], [8.762, 7.774, 17.808], [0.725, 9.47, 19.331], [6.375, 9.662, 19.275], [4.603, 4.364, 21.91], [1.97, 4.59, 18.931], [3.579, 4.03, 17.766], [10.288, 2.962, 17.675], [0.764, 9.607, 21.419], [8.735, 2.611, 21.613], [2.016, 2.611, 23.005], [3.161, 7.862, 23.434], [0.787, 6.127, 19.342], [10.278, 9.422, 17.533], [4.984, 4.122, 15.547], [8.76, 4.974, 13.132], [9.185, 4.369, 15.889], [7.415, 10.118, 12.618], [10.25, 6.987, 14.24], [3.54, 8.016, 18.022], [4.119, 0.589, 12.295], [3.881, 2.252, 14.879], [1.47, 10.108, 12.869], [3.155, 0.539, 16.064], [0.855, 9.162, 14.321], [3.595, 5.962, 17.231], [2.65, 1.005, 13.375], [2.595, 6.381, 15.642], [7.432, 9.23, 15.564], [7.429, 6.131, 17.645], [8.904, 0.994, 17.313], [10.488, 3.051, 13.737], [6.228, 5.508, 13.494]]}, "notes_on_the_results": {"known_limit": "Where our DFT code holds a lanthanide's 4f shell in the core, it uses pslibrary's PAW files with an added f projector. That projector was set by agreement with VASP, so a repeat in VASP isn't wholly independent. "}, "run_times": ["melt and quench of 2 cells with the learned potential PET-MAD, 64 runs (164 atoms): 2,379 to 7,115 s each on 4 vCPUs (AMD EPYC, Intel Xeon).", "r²SCAN relaxation in our DFT code, 128 runs (164 atoms): 133 to 1,207 s each on 16 vCPUs (AMD EPYC, Intel Xeon).", "HSE06 single point in our DFT code, 4 runs (164 atoms): 446 to 975 s each on 16 vCPUs (AMD EPYC, Intel Xeon)."]}